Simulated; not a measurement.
{"formula": "Nb3V4Fe2", "space_group": "P-1", "property": "plasma frequency and Fermi velocity", "method": {"name": "r²SCAN", "program": "The DFT code and BoltzTraP2 26.3.1", "known_error": "In our tests on 28 metals, its plasma frequencies missed the measured ones by 13% in the median and were mostly too high, most of all in the magnets Fe and FeSn, at 1.7 and 2.6 times the measured."}, "notes": ["BoltzTraP2 interpolated the bands from 9882 irreducible k-points. The sums over the Fermi surface are at 300 K, without spin–orbit coupling. The plasma frequency is Drude's, unscreened. All electrons are taken to have one mean free path λ, which isn't calculated. Correlations that make electrons heavier are left out.", "These are the figures of the magnetic order that is given, and can change much with that order.", "The remaining notes are on the crystal's structure and ground state.", "r²SCAN puts the magnetic metals Cr, Fe and Co too low in energy beside many of their compounds, so one that has been made can seem unstable, most of all where that element is among its competing phases.", "r²SCAN can give a metal moments that are too large, or that the real one lacks, and can choose the wrong order."], "caution": "The crystal's structure or ground state is in some doubt; see the notes after the results.", "structure": {"cell": {"a": 4.951, "b": 4.952, "c": 12.207, "alpha": 89.57, "beta": 89.38, "gamma": 60.52}, "sites": [["Nb", "2i", 0.1615, 0.6664, 0.2075], ["Nb", "2i", 0.1686, 0.6678, 0.4574], ["Nb", "2i", 0.496, 0.0017, 0.1234], ["V", "1a", 0, 0, 0], ["V", "1f", 0.5, 0, 0.5], ["V", "2i", 0.1669, 0.1659, 0.3322], ["V", "2i", 0.1739, 0.6648, 0.8351], ["V", "2i", 0.3339, 0.3344, 0.6678], ["Fe", "1c", 0, 0.5, 0], ["Fe", "1e", 0.5, 0.5, 0], ["Fe", "2i", 0.3328, 0.8343, 0.6672]], "relaxed_in": "r²SCAN", "starting_structure": "a guess, made by putting other elements into another crystal's structure, and relaxing or resizing it with learned potentials"}, "values": {"plasma_frequency_eV": 2.99, "rms_fermi_velocity_1e5_m_per_s": 2.52, "resistivity_times_mean_free_path_1e-16_ohm_m2": 16.3, "lowest_plasma_frequency_eV": 2.67, "highest_plasma_frequency_eV": 3.21, "resistivity_times_mean_free_path_along_best_axis_1e-16_ohm_m2": 14.3, "resistivity_times_mean_free_path_along_worst_axis_1e-16_ohm_m2": 19.4, "spin_polarisation_of_current_percent": -47}, "ground_state": {"method": "r²SCAN", "program": "dft", "energy_above_hull_meV_per_atom": 5, "magnetic_order": "ferrimagnetic", "kind_of_order_is_decided_in_this_method": false}, "notes_on_the_results": {"notes": ["The plasma frequency is 3.21 eV at 4° from [110], 3.06 at 6° from [1−10] and 2.67 at 3° from c, with a root mean square of 2.99.", "The resistivity times λ is 14.3 × 10⁻¹⁶ Ω m² at 19° from a, 16.0 at 19° from the normal to the ac plane and 19.4 at 5° from c, with a harmonic mean of 16.3.", "The mean plasma frequency is 1.54 eV for the majority spin and 2.57 eV for the minority spin, which add in squares. In these sums the two spins have 0.52 and 0.26 states per eV and atom, with root-mean-square velocities of 1.59 and 3.71 × 10⁵ m/s. With one relaxation time, the current's spin polarisation is 47%, in favour of the minority spin.", "The remaining notes are on the crystal's structure and ground state.", "The magnetic order is undecided, since the lowest states are too close to rank with confidence."]}, "run_times": {"this_property": ["r²SCAN single point with band energies, 50 runs (18 atoms, 360 k-points, spin-polarised): from 1.8 min (bands at 211 k-points) to 6.0 min (bands at 353 k-points) on 16 vCPUs, summing to 2.0 h.", "BoltzTraP2, band interpolation and Boltzmann transport, 3 runs (18 atoms, 27 bands): from 6 s (164 irreducible k-points) to 13 s (1,218 irreducible k-points) on 4 vCPUs (AMD EPYC), summing to 26 s.", "BoltzTraP2, band interpolation and Boltzmann transport, 2 runs (18 atoms, 27 bands): 47 s (3,646 irreducible k-points) and 3.9 min (9,882 irreducible k-points) on 32 vCPUs (AMD EPYC).", "Together these used 34 vCPU-hours."]}}